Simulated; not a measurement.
{"formula": "LiBr", "space_group": "Fm-3m", "property": "the optical frequencies, with the atoms that move in each", "method": {"name": "lattice dynamics at Γ, starting from the crystal as relaxed in r²SCAN+D4", "program": "our DFT code", "run_in": "r²SCAN+D4", "as_run": ["Our DFT code calculated the vibrations at Γ from displacements in r²SCAN+D4, for the relaxed crystal."], "in_general": "The harmonic frequencies at the zone centre of the primitive cell are calculated in the ground state's own method and magnetic order, for a metal or an insulator. They leave out the longitudinal shift, anharmonicity and the rest of the zone, so they can't show that a crystal is stable. Against 15 or more crystals' measurements, r²SCAN's and HSE06's highest frequency was typically 2 or 3% off, more if soft. Our DFT code gives the force constants, or VASP the forces on displaced atoms, from which our own scripts take them. The scripts impose the crystal's symmetry and the acoustic sum rule, and find the modes."}, "notes": ["Our DFT code calculated the vibrations at Γ from displacements in r²SCAN+D4, for the relaxed crystal."], "structure": {"cell": {"a": 5.454}, "sites": [["Li", "4a", 0, 0, 0], ["Br", "4b", 0.5, 0.5, 0.5]], "relaxed_in": "r²SCAN+D4", "starting_structure": "a measured one from the Crystallography Open Database"}, "values": {"lowest_optical_vibration_at_Γ_in_cm⁻¹": 167, "highest_vibration_at_Γ_without_the_longitudinal_shift_in_cm⁻¹": 167}, "notes_on_the_results": {"notes": ["Optical vibrations at Γ in cm⁻¹: 167 (×3). Its kinetic energy is 92% Li. In a polar crystal these are the transverse frequencies.", "Each element's frequency in cm⁻¹, if one of its atoms moved in every primitive cell, all in step, with the other atoms held, as a root mean square over sites and directions: Li 160 and Br 47. That leaves out the forces between an atom and its own copies, the nearest 3.9 Å away, so an atom that moved alone could be far faster. The root mean square of all the frequencies at Γ, with the three acoustic ones as zero, is 118 cm⁻¹."]}, "run_times": {"this_calculation": ["Our DFT code, r²SCAN+D4 finite-difference Γ-point phonons with their ground state (2 atoms, 6×6×6 k-mesh): 8 s on 4 vCPUs (Intel Xeon)."]}}